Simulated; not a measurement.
{"formula": "KAg11V4O16", "space_group": "Pbca", "property": "a calculation that gave no result", "of": "relaxed structure and ground state", "method": {"name": "LAK", "program": "VASP 6.6.1", "in_general": "The crystal is relaxed with density functional theory in VASP, a plane-wave PAW code, using LAK, a meta-GGA functional, with spin. DFT starts from a learned potential's guess (PET-MAD or PET-OMat) where that lies near the starting structure, and from the starting structure too where the guess goes far. A few collinear magnetic orders are tried wherever a moment survives, and the relaxation keeps the starting symmetry unless such an order lowers it. All this is at 0 K, for perfectly ordered crystals, without zero-point energy, spin–orbit coupling, a Hubbard U or long-range dispersion forces. VASP gives the energies, forces and stresses, and our own optimiser moves the atoms and the cell, with the stress corrected for the finite cutoff."}, "notes": ["Its times may leave out other runs that it had begun."], "structure": {"relaxed_in": null, "starting_structure": "a measured one from the Crystallography Open Database", "before_relaxation": {"space_group": "Pbca", "cell": {"a": 10.545, "b": 16.533, "c": 10.629}, "sites": [["K", "4a", 0, 0, 0], ["Ag", "4b", 0, 0, 0.5], ["Ag", "8c", 0.0185, 0.133, 0.2771], ["Ag", "8c", 0.0263, 0.632, 0.7862], ["Ag", "8c", 0.2149, 0.6259, 0.9903], ["Ag", "8c", 0.2156, 0.1233, 0.4781], ["Ag", "8c", 0.2449, 0.2462, 0.7547], ["V", "8c", 0.0012, 0.2316, 0.9866], ["V", "8c", 0.2405, 0.001, 0.7363], ["O", "8c", 0.0813, 0.6674, 0.421], ["O", "8c", 0.0836, 0.0002, 0.6836], ["O", "8c", 0.0892, 0.2055, 0.5844], ["O", "8c", 0.104, 0.1804, 0.8909], ["O", "8c", 0.104, 0.7136, 0.1089], ["O", "8c", 0.185, 0.0844, 0.1836], ["O", "8c", 0.1846, 0.5846, 0.6779], ["O", "8c", 0.2436, 0.0029, 0.8977]]}}, "notes_on_the_results": {"notes": ["It was stopped before it finished."]}, "run_times": {"this_calculation": ["The learned potential PET-OMat, first guess at the structure, which DFT may not use (128 atoms): 26 s on 4 vCPUs (AMD EPYC).", "VASP, LAK single point, 2 runs (128 atoms, 4 k-points, spin-polarised, light settings): 3.6 to 4.2 h each on 16 vCPUs.", "The learned potential PET-OMat, finite-difference Hessian to precondition DFT's relaxation, 2 runs (128 atoms): 44 to 48 s each on 4 vCPUs (AMD EPYC).", "VASP, LAK relaxation, unfinished, 2 runs (128 atoms, 4 k-points): 10 h each on 32 vCPUs (AMD EPYC).", "Together these used 766 vCPU-hours."]}}